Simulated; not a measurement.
{"formula": "Zn2TiO4", "space_group": "C2/m", "property": "effective masses", "method": {"name": "r²SCAN without spin–orbit coupling or phonons, as the bare bands' conductivity masses, averaged over each edge's carriers at 300 K", "program": "The DFT code and BoltzTraP2 26.3.1", "known_error": "In our tests against HSE06 with spin–orbit coupling, r²SCAN's mean masses were 8% off for the electrons of 12 semiconductors and 13% off for the holes of nine, which were mostly too light."}, "notes": ["A carrier's mass is the harmonic mean over directions.", "The distance to the next band is the least at one k-point, among the states within 0.1 eV of the edge.", "Coordinates of k are in the reciprocal axes of the conventional cell.", "The remaining notes are on the crystal's structure and ground state.", "The gap in r²SCAN is typically 20 to 30% too narrow, by our tests."], "caution": "The crystal's structure or ground state is in some doubt; see the notes after the results.", "structure": {"cell": {"a": 10.548, "b": 3.067, "c": 5.178, "beta": 109.96}, "sites": [["Zn", "4i", 0.3303, 0, 0.3796], ["Ti", "2a", 0, 0, 0], ["O", "4i", 0.1348, 0, 0.3698], ["O", "4i", 0.4053, 0, 0.0986]], "relaxed_in": "r²SCAN", "starting_structure": "a calculated one from the Alexandria database"}, "values": {"electron_mass_mₑ": 2.0, "electron_masses_by_direction_mₑ": {"along b": 0.99, "at 4° from [10−1]": 3.5, "at 26° from the normal to the ab plane": 4.5}, "electron_density_of_states_mass_mₑ": 2.4, "effective_density_of_conduction_states_at_300_K_per_cm3": 9.4e+19, "conduction_bottom_at": "zone-boundary point k = (1, 0, 0)", "distance_to_the_next_conduction_band_eV": 0.65, "hole_mass_mₑ": 1.7, "hole_masses_by_direction_mₑ": {"at 17° from the normal to the ab plane": 1.2, "along b": 1.7, "at 17° from a": 2.9}, "hole_density_of_states_mass_mₑ": 3.3, "effective_density_of_valence_states_at_300_K_per_cm3": 1.5e+20, "valence_top_at": "Γ", "distance_to_the_next_valence_band_eV": 0.0}, "ground_state": {"method": "r²SCAN", "program": "dft", "energy_above_hull_meV_per_atom": 72, "magnetic_order": "none"}, "notes_on_the_results": {"notes": ["The remaining notes are on the crystal's structure and ground state.", "Another structure of this formula, a measured one (COD 1544334) in space group P4_322, lies 60 meV per atom below the crystal."]}, "run_times": {"this_property": ["r²SCAN single point with band energies, 5 runs (7 atoms, 135 k-points): from 8 s (bands at 320 k-points) to 12 s (bands at 290 k-points) on 4 vCPUs (AMD EPYC), summing to 49 s.", "BoltzTraP2, band interpolation and Boltzmann transport (7 atoms, 4 bands, 688 irreducible k-points): 11 s on 4 vCPUs (Intel Xeon).", "Together these used 4.0 vCPU-minutes."]}}